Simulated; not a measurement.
{"formula": "Cu3Zn2Ga8", "space_group": "P2/m", "property": "relaxed structure and formation energy", "method": {"name": "r²SCAN", "program": "dft", "known_error": "On alloys and other crystals with few anions or none in our tests, it missed measured formation enthalpies by 0.05 eV per atom and volumes by 1.5% on average. Its competing phases and elements may have used any of our builds. Put on one zero, their energies agreed within 0.13 meV per atom in nine of ten, but about one magnetic run in fifty ended in another state."}, "notes": ["A learned potential took the relaxation's first steps, and DFT finished it. No distortion of lower symmetry was looked for, except any that an order of spins or orbitals brings, so the crystal may be unstable against one.", "The hull is built from a list of measured and predicted phases of these elements, in the same method. Most of those were relaxed by a learned potential and then loosely by DFT, which in a few left the potential's cell as it was.", "In our tests the cohesive energies of 22 transition metals missed by 0.4 eV per atom on average, and a compound carries its elements' errors in proportion.", "The states at the Fermi level are averaged over about 0.1 eV.", "A label such as Cu1 counts that element's sites, in the structure's order.", "The formation energy is relative to fcc Cu, hcp Zn and α-Ga.", "Our list of phases has no other structure of this formula, so none was compared."], "structure": {"cell": {"a": 7.567, "b": 3.918, "c": 7.943, "beta": 117.7}, "sites": [["Cu", "1a", 0, 0, 0], ["Cu", "2n", 0.0357, 0.5, 0.7944], ["Zn", "2m", 0.4698, 0, 0.6967], ["Ga", "2m", 0.2083, 0, 0.3532], ["Ga", "2m", 0.2901, 0, 0.9024], ["Ga", "2n", 0.2003, 0.5, 0.5851], ["Ga", "2n", 0.2793, 0.5, 0.1484]], "relaxed_in": "r²SCAN", "before_relaxation": {"source": "a calculated one from the Alexandria database", "space_group": "P2/m", "cell": {"a": 7.722, "b": 4.009, "c": 7.951, "beta": 116.9}, "sites": [["Cu", "1a", 0, 0, 0], ["Cu", "2n", 0.0346, 0.5, 0.795], ["Zn", "2m", 0.4756, 0, 0.6906], ["Ga", "2m", 0.1975, 0, 0.3527], ["Ga", "2m", 0.286, 0, 0.8969], ["Ga", "2n", 0.205, 0.5, 0.5895], ["Ga", "2n", 0.281, 0.5, 0.1487]]}}, "values": {"formation_energy_eV_per_atom": 0.01, "energy_above_hull_meV_per_atom": 83, "cohesive_energy_eV_per_atom": 2.86, "band_gap_eV": 0.0, "states_at_fermi_level_per_eV_per_atom": 0.28, "unenhanced_sommerfeld_coefficient_mJ_per_K2_per_mol_of_atoms": 0.66, "density_g_per_cm3": 7.0, "volume_Å3_per_atom": 16.04, "magnetic_order": "none", "dimensions_of_bonding": 3, "is_polar": false, "nearest_neighbours_Å": {"Cu–Ga": 2.5, "Zn–Ga": 2.52}, "neighbours": {"Cu1": "8 Ga (2 at 2.50, 2 at 2.65 and 4 at 2.72 Å) and 4 Cu at 2.64 Å [cuboctahedron]", "Cu2": "8 Ga at 2.50 to 2.70 Å and 2 Cu at 2.64 Å", "Zn": "8 Ga at 2.52 to 2.84 Å [distorted cube]", "Ga1": "3 Cu (1 at 2.50 and 2 at 2.57 Å), 2 Zn at 2.52 and 2.64 Å and 4 Ga (2 at 2.71 and 2 at 2.75 Å)", "Ga2": "2 Zn at 2.57 and 2.84 Å, 3 Cu (2 at 2.60 and 1 at 2.65 Å) and 5 Ga (2 at 2.80, 1 at 2.81 and 2 at 3.01 Å)", "Ga3": "2 Cu at 2.50 and 2.70 Å, 2 Zn at 2.67 Å and 5 Ga (1 at 2.68, 2 at 2.71 and 2 at 3.01 Å)", "Ga4": "4 Cu (1 at 2.55, 1 at 2.63 and 2 at 2.72 Å), 2 Zn at 2.60 Å and 4 Ga (2 at 2.75 and 2 at 2.80 Å)"}, "shortest_distances_of_other_pairs_Å": {"Zn–Zn": 3.36, "Cu–Zn": 3.59}, "lowest_mixture_of_other_formulas": [{"formula": "CuGa2", "space_group": "Fm-3m", "share_of_atoms": 0.468, "formation_energy_eV_per_atom": -0.099, "structure_is_by_analogy": true}, {"formula": "Ga", "share_of_atoms": 0.303}, {"formula": "Cu17Zn35", "space_group": "P1", "share_of_atoms": 0.229, "formation_energy_eV_per_atom": -0.115, "structure_is_from": "the Materials Project"}], "energy_above_that_mixture_meV_per_atom": 83}, "notes_on_the_results": {"notes": ["The CuGa₂ in the mixture lies 21 meV per atom below a measured form, which is in space group P4/mmm (COD 1524302).", "No lower state came from starting with parallel spins."]}, "run_times": {"relaxation_and_ground_state": ["The learned potential PET-MAD, first guess at the structure, which DFT may not use (13 atoms): 10 s on 4 vCPUs (AMD EPYC).", "r²SCAN single point, 2 runs (13 atoms): 18 s (168 k-points, light settings) and 19 s (48 k-points, spin-polarised) on 4 vCPUs (Intel Xeon).", "r²SCAN single point, 3 runs (13 atoms): from 9 s to 10 s (both of those: 168 k-points, spin-polarised, light settings) on 16 vCPUs, summing to 29 s.", "r²SCAN relaxation, 2 runs (13 atoms): 25 s (420 k-points, 5 steps) and 29 s (180 k-points, 6 steps) on 16 vCPUs (Intel Xeon).", "r²SCAN single point with band energies (13 atoms, 210 k-points, bands at 314 k-points): 32 s on 16 vCPUs (Intel Xeon).", "Together these used 34 vCPU-minutes."]}}